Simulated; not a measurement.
{"formula": "Sn4OS3", "space_group": "Pmn2_1", "property": "spin–orbit splittings at the band edges", "method": {"name": "r²SCAN with spin–orbit coupling", "program": "dft", "known_error": "In our tests on 11 semiconductors with no atom heavier than tellurium, r²SCAN's split-off energies were typically 5% under the measured ones (in Carrier and Wei, arXiv:cond-mat/0403409), while its gaps are usually too narrow, and its spin splittings have had only one test against measurement (Sakano et al., arXiv:1205.3005)."}, "notes": ["The bands, and so the gap, were made self-consistent with spin–orbit coupling, with no atom moved.", "Coordinates of k are in the reciprocal axes of the conventional cell."], "caution": "The crystal's structure or ground state is in some doubt; see the notes after the results.", "values": {"r²SCAN_gap_without_the_coupling_eV": 0.79, "r²SCAN_gap_with_the_coupling_eV": 0.77, "valence_top_at": "zone-boundary point k = (0.5, 0, 0.5)", "conduction_bottom_at": "zone-boundary point k = (0, 0.5, 0)", "valence_spin_splitting_meV": 0, "valence_spin_splitting_coefficient_α_eV_Å": "under 0.05", "conduction_spin_splitting_meV": 0, "conduction_spin_splitting_coefficient_α_eV_Å": 0.11}, "structure": {"cell": {"a": 9.858, "b": 6.798, "c": 5.945}, "sites": [["Sn", "2a", 0, 0.1115, 0], ["Sn", "2a", 0, 0.7415, 0.4617], ["Sn", "4b", 0.1883, 0.7086, 0.9625], ["O", "2a", 0, 0.6445, 0.7957], ["S", "2a", 0, 0.1051, 0.5696], ["S", "4b", 0.2166, 0.3369, 0.0504]], "relaxed_in": "r²SCAN+rVV10", "starting_structure": "a calculated one from the Alexandria database"}, "ground_state": {"method": "r²SCAN+rVV10", "program": "dft", "energy_above_hull_meV_per_atom": 118, "magnetic_order": "none"}, "notes_on_the_results": {"notes": ["Without the coupling, neither edge is a threefold level that lies clear of the other bands, so no split-off energy is given.", "Spins at the valence edge: the band's two branches lie within 1 meV of each other. Near the zone-boundary point k = (0.5, 0, 0.5) they have no splitting that is linear in k, or one with a coefficient under 0.05 eV Å. The fit gives about 0.014, which is too small to be resolved here.", "Spins at the conduction edge: the band's two branches lie within 1 meV of each other. Near the zone-boundary point k = (0, 0.5, 0) they part by 2αk, with a linear coefficient α of 0.11 eV Å along [1 0 0] and next to nothing across it. The spins keep mostly to one axis, along [0 1 0]. Their component along it makes up 94% of their squared length, with each direction of k weighted by its splitting squared. Rashba's pattern makes up 26% of the spins' squared length, with the same weights.", "The remaining notes are on the crystal's structure and ground state.", "At its size, the gap in r²SCAN+rVV10 is typically 20 to 40% too narrow, by our tests, and can be under half the real one."]}, "run_times": {"this_property": ["r²SCAN single point, 2 runs (16 atoms): 12 s (24 k-points) and 27 s (96 k-points) on 4 vCPUs (AMD EPYC).", "r²SCAN single point with band energies, 2 runs (16 atoms, 72 k-points): 15 s (bands at 39 k-points) and 30 s (bands at 88 k-points) on 16 vCPUs (AMD EPYC).", "r²SCAN single point with band energies (16 atoms, 72 k-points, bands at 10 k-points): 27 s on 4 vCPUs (AMD EPYC).", "r²SCAN+SOC single point with band energies (16 atoms, 36 k-points, with a search for the band edges over many further k-points): 97 s on 16 vCPUs (AMD EPYC).", "Together these used 42 vCPU-minutes."]}}